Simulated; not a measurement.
{"formula": "CsRbMnF5", "space_group": "Pmmm", "property": "magnetic ground state among collinear orders", "method": {"name": "r²SCAN+U (U = 1.7 eV on Mn)", "program": "dft", "known_error": "On oxides and halides with a U in our tests, it told rightly whether a magnet has a net moment or is an antiferromagnet in 158 of 184, missed measured ordered moments by 0.3 μB on average, and gave an order to 10 of 11 that really have none. Its competing phases and elements may have used any of our builds. Put on one zero, their energies agreed within 0.13 meV per atom in nine of ten, but about one magnetic run in fifty ended in another state."}, "notes": ["The moments are spins alone, and a site's is that within a sphere whose radius is about 0.4 of its atom's shortest bond.", "In our tests on five chlorides and bromides, the gap in r²SCAN with a U was up to 1.5 eV too narrow. We have tested no fluoride, whose gap may be several eV too narrow."], "caution": "Some of these results are doubtful; see the notes after them.", "values": {"magnetic_order": "antiferromagnetic", "kind_of_order_is_decided_in_this_method": true, "net_moment_μB_per_formula_unit": 0.0, "site_moments_μB": {"Mn": [3.29, -3.29]}, "list_of_orders": [{"order": "the ground state's order (spins opposed in all of the Mn–Mn pairs at 4.22 Å, all at 5.99 Å and all at 6.42 Å)", "energy_meV_per_magnetic_atom": -41}, {"order": "spins opposed in all of the Mn–Mn pairs at 4.22 Å, all at 5.99 Å and none at 6.42 Å", "energy_meV_per_magnetic_atom": -41}, {"order": "spins opposed in all of the Mn–Mn pairs at 4.22 Å, none at 5.99 Å and all at 6.42 Å", "energy_meV_per_magnetic_atom": -41}, {"order": "spins opposed in all of the Mn–Mn pairs at 4.22 Å, none at 5.99 Å and none at 6.42 Å", "energy_meV_per_magnetic_atom": -41}, {"order": "parallel spins", "energy_meV_per_magnetic_atom": 0}]}, "structure": {"cell": {"a": 4.199, "b": 5.995, "c": 6.431}, "sites": [["Cs", "1a", 0, 0, 0], ["Rb", "1g", 0, 0.5, 0.5], ["Mn", "1d", 0.5, 0, 0.5], ["F", "1c", 0, 0, 0.5], ["F", "4v", 0.5, 0.221, 0.2957]], "relaxed_in": "r²SCAN+U (U = 1.7 eV on Mn)", "starting_structure": "a calculated one from the Open Quantum Materials Database"}, "ground_state": {"method": "r²SCAN+U", "program": "dft", "energy_above_hull_meV_per_atom": 0}, "notes_on_the_results": {"notes": ["By their coarse meshes of k-points, the list's energies can be several meV off.", "Spins are opposed in all of the Mn–Mn pairs at 4.20 Å and in all at 6.00 Å. The spins form alternating (111) layers, 3.0 Å apart. The pairs that F bridges at over 140° are Mn–F–Mn at 4.20 Å (180°), all opposed.", "This is the lowest state found from eight collinear starts. The list's distances and energies, per Mn, are from rougher runs with fewer k-points, on the structure relaxed from parallel spins. With the two compared states relaxed and with the full k-points, this state lies 41 meV per Mn below parallel spins. The list leaves out further states, from −0.1 up.", "The electrons with a U may settle in several states, and this is the lowest that a search found in this cell."]}}